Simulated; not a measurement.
{"formula": "Y5Rh4Cu", "space_group": "P4/mmm", "property": "Bader charges", "method": {"name": "r²SCAN, with Bader's analysis of the density", "program": "our DFT code", "known_error": "In our tests on over 100 crystals, our DFT code's and VASP's mean charges of an element differed by 0.01 e in the median, and by about 0.3 e at most, in perchlorates, where our DFT code's match a calculation with all the electrons."}, "notes": ["Sites are numbered by element in the order of the structure's list, and are given only where an element's atoms differ by 0.05 e or more.", "A Bader charge is not an oxidation state: in a salt it's usually smaller, and in an alloy it also counts how the atoms share the space.", "Our own script averages the atoms' charges, and gives any maximum of the density on a bond between two like atoms of a non-metal or metalloid to those atoms.", "Electrons between the atoms, as in an electride, count as an atom's unless the density has a maximum there."], "values": {"mean_charges_e": {"Y": 1.6, "Rh": -1.67, "Cu": -1.3}, "charges_of_unlike_sites_e": {"Rh1": -1.63, "Rh2": -1.71}, "mean_basin_volumes_Å3": {"Y": 14.9, "Rh": 25.7, "Cu": 23.7}}, "structure": {"cell": {"a": 3.402, "c": 17.402}, "sites": [["Y", "1a", 0, 0, 0], ["Y", "2g", 0, 0, 0.1984], ["Y", "2g", 0, 0, 0.3961], ["Rh", "2h", 0.5, 0.5, 0.0992], ["Rh", "2h", 0.5, 0.5, 0.2982], ["Cu", "1d", 0.5, 0.5, 0.5]], "relaxed_in": "r²SCAN", "starting_structure": "a calculated one from the Alexandria database"}, "ground_state": {"method": "r²SCAN", "program": "our DFT code", "energy_above_hull_meV_per_atom": 12, "magnetic_order": "none"}, "run_times": {"this_property": ["Our DFT code, r²SCAN single point with Bader charges (10 atoms, 400 k-points): 32 s on 4 vCPUs (AMD EPYC)."]}}